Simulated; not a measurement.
{"formula": "Rb2MnHCl6", "space_group": "I4/mmm", "property": "magnetic ground state among collinear orders", "method": {"name": "r²SCAN+U+rVV10 (U = 1.7 eV on Mn)", "program": "dft", "known_error": "On oxides and halides with a U in our tests, it told rightly whether a magnet has a net moment or is an antiferromagnet in 158 of 184, missed measured ordered moments by 0.3 μB on average, and gave an order to 10 of 11 that really have none. Its competing phases and elements may have used any of our builds. Put on one zero, their energies agreed within 0.13 meV per atom in nine of ten, but about one magnetic run in fifty ended in another state."}, "notes": ["The moments are spins alone, and a site's is that within a sphere whose radius is about 0.4 of its atom's shortest bond.", "A label such as Cl2 counts that element's sites, in the structure's order.", "In our tests on five chlorides and bromides, the gap in r²SCAN with a U was up to 1.5 eV too narrow."], "caution": "Some of these results are doubtful; see the notes after them.", "structure": {"cell": {"a": 7.52, "c": 8.665}, "sites": [["Rb", "4d", 0, 0.5, 0.25], ["Mn", "2a", 0, 0, 0], ["H", "2b", 0, 0, 0.5], ["Cl", "4e", 0, 0, 0.32], ["Cl", "8h", 0.2139, 0.2139, 0]], "relaxed_in": "r²SCAN+U+rVV10 (U = 1.7 eV on Mn)", "starting_structure": "a calculated one from the Alexandria database"}, "values": {"magnetic_order": "antiferromagnetic", "kind_of_order_is_decided_in_this_method": true, "net_moment_μB_per_formula_unit": 0.0, "site_moments_μB": {"Mn": [3.75, -3.75], "Cl2": [0.04, -0.04]}, "list_of_orders": [{"order": "the ground state's order (spins opposed in all of the Mn–Mn pairs at 6.86 Å)", "energy_meV_per_magnetic_atom": -1.1}, {"order": "spins opposed in half of the Mn–Mn pairs at 6.86 Å", "energy_meV_per_magnetic_atom": -0.7}, {"order": "parallel spins", "energy_meV_per_magnetic_atom": 0}]}, "ground_state": {"method": "r²SCAN+U+rVV10", "program": "dft", "energy_above_hull_meV_per_atom": 28}, "notes_on_the_results": {"notes": ["By their coarse meshes of k-points, the list's energies can be several meV off.", "Spins are opposed in all of the Mn–Mn pairs at 6.86 Å and in none at 7.52 Å. The spins form alternating (001) layers, 4.3 Å apart. With its spins parallel, the net moment is 4.00 μB per formula unit, which counts the spin outside the spheres too.", "This is the lowest state found from three collinear starts. The list's distances and energies, per Mn, are from rougher runs with fewer k-points, on the structure relaxed from parallel spins. With the full k-points, and relaxed only where that promised a gain, this state lies 1.1 meV per Mn below parallel spins. Relaxing this order promised next to no gain, so its structure is the one to which the parallel start relaxed.", "The electrons with a U may settle in several states, and this is the lowest that a search found in this cell."]}}